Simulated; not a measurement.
{"formula": "La2Fe2Ge2N", "space_group": "C2/m", "property": "magnetic ground state among collinear orders", "method": {"name": "r²SCAN", "program": "dft", "known_error": "On metals of V to Ni other than oxides and halides in our tests, it told rightly whether a magnet has a net moment or is an antiferromagnet in 82 of 96, made strong magnets' net moments 14% too large on average, and gave moments to 13 of 22 that have no magnetic order. Its competing phases and elements may have used any of our builds. Put on one zero, their energies agreed within 0.13 meV per atom in nine of ten, but about one magnetic run in fifty ended in another state."}, "notes": ["The moments are spins alone, and a site's is that within a sphere whose radius is about 0.4 of its atom's shortest bond.", "Plain r²SCAN's moments in the antiferromagnetic metals that we tested were about right where the measured ones are large, but 1 to 2 μB too high where those are about 2 μB or less. Plain r²SCAN also gives moments, small or large, to many metals that have no magnetic order."], "caution": "Some of these results are doubtful; see the notes after them.", "structure": {"cell": {"a": 11.292, "b": 4.03, "c": 7.212, "beta": 125.92}, "sites": [["La", "4i", 0.4468, 0, 0.7105], ["Fe", "4i", 0.1871, 0, 0.0728], ["Ge", "4i", 0.1759, 0, 0.7189], ["N", "2a", 0, 0, 0]], "relaxed_in": "r²SCAN", "starting_structure": "a calculated one, made by putting other elements into a structure from the Materials Project or the Crystallography Open Database and relaxing it with the learned potential PET-OMat"}, "values": {"magnetic_order": "antiferromagnetic", "kind_of_order_is_decided_in_this_method": true, "net_moment_μB_per_formula_unit": 0.0, "site_moments_μB": {"Fe": [2.45, -2.45]}, "list_of_orders": [{"order": "the ground state's order (spins opposed in half of the Fe–Fe pairs at 2.99 Å, all at 3.71 Å and none at 6.07 Å)", "energy_meV_per_magnetic_atom": -272}, {"order": "spins opposed in half of the Fe–Fe pairs at 2.99 Å, all at 3.71 Å and all at 6.07 Å", "energy_meV_per_magnetic_atom": -270}, {"order": "spins opposed in all of the Fe–Fe pairs at 2.99 Å, all at 3.71 Å and all at 6.07 Å", "energy_meV_per_magnetic_atom": -201}, {"order": "spins opposed in none of the Fe–Fe pairs at 2.99 Å, all at 3.71 Å and all at 6.07 Å", "energy_meV_per_magnetic_atom": -156}, {"order": "parallel spins", "energy_meV_per_magnetic_atom": 0}]}, "ground_state": {"method": "r²SCAN", "program": "dft", "energy_above_hull_meV_per_atom": 4}, "notes_on_the_results": {"notes": ["By their coarse meshes of k-points, the list's energies can be several meV off.", "Spins are opposed in half of the Fe–Fe pairs at 2.99 Å and in all at 3.71 Å. The spins form (110) layers 1.4 to 2.3 Å apart, two up and two down. The pairs that N bridges at over 140° are Fe–N–Fe at 3.71 Å (180°), all opposed.", "This is the lowest state found from 21 collinear starts. The list's distances and energies, per Fe, are from rougher runs with fewer k-points, on one structure close to the final one. With the two compared states relaxed and with the full k-points, this state lies 136 meV per Fe below parallel spins. The list leaves out further states, from −67 up.", "In its magnetic order, a distortion shifts atoms by up to 0.03 Å, which is averaged out in the structure that is given."]}}